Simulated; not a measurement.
{"formula": "Nb2Au2Al", "space_group": "Cmmm", "property": "Mössbauer parameters", "of": {"nucleus": "197Au"}, "method": {"name": "r²SCAN", "program": "dft", "known_error": "Those of linear gold(I) were 11 to 38% too small, and those of square-planar gold(III) up to 1.9 mm/s off, most of all where the measured one is near zero."}, "notes": ["Spin–orbit coupling is left out, which can move the gradients at and beside Au. In our tests it moved some heavy elements' by next to nothing, and Bi's in Bi₂Se₃ by over half.", "The line was fitted to shifts from −1.47 to +2.45 mm/s, so one outside that range may be further off."], "structure": {"cell": {"a": 4.509, "b": 13.195, "c": 2.875}, "sites": [["Nb", "4i", 0, 0.1035, 0], ["Au", "4j", 0, 0.3079, 0.5], ["Al", "2c", 0.5, 0, 0.5]], "relaxed_in": "r²SCAN", "starting_structure": "a calculated one from the Alexandria database"}, "values": {"sites": {"Au": {"isomer_shift_mm_per_s": null, "quadrupole_splitting_mm_per_s": 2.51, "Vzz_1e21_V_per_m2": 22.6, "asymmetry": 0.55, "Vzz_axis": "along c"}}}, "ground_state": {"method": "r²SCAN", "program": "dft", "energy_above_hull_meV_per_atom": 39, "magnetic_order": "none"}, "notes_on_the_results": {"notes": ["The parameters are for atoms at rest. Velocities are for the γ ray of 77.3 keV. The splitting has the sign of eQVzz, for the ground level's tabulated quadrupole moment Q of +547 mb (Stone, IAEA, INDC(NDS)-0833, 2021).", "At Au the isomer shift comes out as +3.76 mm/s.", "By Löwdin's projections in the DFT code, Au's d orbitals hold 9.54 electrons, and dxy + dx²−y² − (dxz + dyz)/2 − dz² is −0.07, with z along the axis of Vzz. These counts move charge from anions to cations, so they compare only between sites with like neighbours, and to about 0.03 electron. A positive imbalance makes Vzz more positive, but uneven p orbitals, which aren't counted, often outweigh it.", "The isomer shift is against a source in Pt, from the density at the nucleus by a straight line that is fitted to the measured shifts of 12 sites. It misses those by nearly a fifth of their range, so the shift isn't given as a value."]}, "run_times": {"this_property": ["r²SCAN single point with electric field gradients (5 atoms, 4,480 k-points): 44 s on 4 vCPUs (Intel Xeon).", "r²SCAN single point with electric field gradients on a coarser k-mesh as a check (5 atoms, 2,100 k-points): 30 s on 4 vCPUs (Intel Xeon).", "r²SCAN single point (5 atoms, 1,080 k-points): 16 s on 4 vCPUs (AMD EPYC).", "Together these used 6.0 vCPU-minutes."]}}